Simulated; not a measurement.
{"formula": "Na4HfO4", "space_group": "P-1", "property": "band gap", "method": {"name": "HSE06, without phonons or spin–orbit coupling, but for the values that name the coupling", "program": "dft", "known_error": "In our tests on crystals other than halides to which it gave 4 to 6 eV, HSE06 missed 14 measured band gaps by 0.4 eV on average, nearly always too narrow, and 28 edges of absorption by as much, either way."}, "notes": ["HSE06's band edges were sought on its k-mesh, at points where the ground state's bands lie at or near their edges, and where its own levels pointed to a narrower gap. So a place that symmetry doesn't fix is usually taken from those bands, and is only rough.", "The change that spin–orbit coupling makes to the gap is from HSE06 made self-consistent with it.", "Coordinates of k are in the reciprocal axes of the conventional cell."], "structure": {"cell": {"a": 5.892, "b": 5.909, "c": 8.804, "alpha": 82.49, "beta": 71.39, "gamma": 68.22}, "sites": [["Na", "2i", 0.0198, 0.2645, 0.439], ["Na", "2i", 0.1112, 0.7176, 0.1947], ["Na", "2i", 0.2589, 0.2385, 0.008], ["Na", "2i", 0.4349, 0.2459, 0.5974], ["Hf", "2i", 0.3397, 0.7202, 0.7649], ["O", "2i", 0.1287, 0.5178, 0.8052], ["O", "2i", 0.2042, 0.984, 0.622], ["O", "2i", 0.3235, 0.4744, 0.3703], ["O", "2i", 0.3478, 0.8375, 0.9592]], "relaxed_in": "r²SCAN", "starting_structure": "a calculated one from the Open Quantum Materials Database"}, "values": {"band_gap_eV": 4.42, "gap_type": "indirect", "valence_top_at": "near k = (0.46, 0.53, 0.16)", "conduction_bottom_at": "Γ", "least_direct_gap_eV": 4.46, "least_direct_gap_at": "Γ", "band_gap_with_spin_orbit_eV": 4.41, "least_direct_gap_with_spin_orbit_eV": 4.45}, "ground_state": {"method": "r²SCAN", "program": "dft", "energy_above_hull_meV_per_atom": 45, "band_gap_eV": 3.46, "band_gap_with_spin_orbit_eV": 3.45, "magnetic_order": "none"}, "run_times": {"this_property": ["HSE06 single point with band energies, 2 runs (18 atoms): 13 s (18 k-points, bands at 1 k-point) and 31 s (24 k-points, bands at 6 k-points) on 16 vCPUs (Intel Xeon).", "HSE06+SOC single point with band energies (18 atoms, 18 k-points, bands at 1 k-point): 2.2 min on 32 vCPUs (Intel Xeon).", "Together these used 82 vCPU-minutes."]}}